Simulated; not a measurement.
{"formula": "Zr2Cr3Ru", "space_group": "Cmcm", "property": "magnetic ground state among collinear orders", "method": {"name": "r²SCAN", "program": "dft", "known_error": "On metals of V to Ni other than oxides and halides in our tests, it told rightly whether a magnet has a net moment or is an antiferromagnet in 82 of 96, made strong magnets' net moments 14% too large on average, and gave moments to 13 of 22 that have no magnetic order. Its competing phases and elements may have used any of our builds. Put on one zero, their energies agreed within 0.13 meV per atom in nine of ten, but about one magnetic run in fifty ended in another state."}, "notes": ["The moments are spins alone, and a site's is that within a sphere whose radius is about 0.4 of its atom's shortest bond.", "A label such as Cr2 counts that element's sites, in the structure's order.", "Moments that are too large can reverse the polarisation's sign, as they do in iron.", "r²SCAN puts the magnetic metals Cr, Fe and Co too low in energy beside many of their compounds, so one that has been made can seem unstable, most of all where that element is among its competing phases.", "In our tests r²SCAN made most magnetic metals' net moments too large, a few by over half. A weak moment can be several times too large, and even a large one may not be real."], "caution": "Some of these results are doubtful; see the notes after them.", "values": {"magnetic_order": "ferrimagnetic", "kind_of_order_is_decided_in_this_method": true, "net_moment_μB_per_formula_unit": 2.31, "magnetisation_T": 0.28, "site_moments_μB": {"Zr": -0.18, "Cr2": 2.47, "Cr1": -2.37, "Ru": 0.03}, "spin_polarisation_at_fermi_level_percent": -31, "list_of_orders": [{"order": "the ground state's order (spins opposed in 2/3 of the Cr–Cr pairs at 2.50 Å, 2/3 at 2.61 Å, 2/3 at 4.43 Å and 2/3 at 4.60 Å)", "energy_meV_per_magnetic_atom": -201}, {"order": "spins opposed in 2/3 of the Cr–Cr pairs at 2.50 Å, 2/3 at 2.61 Å, 1/3 at 4.43 Å and 2/3 at 4.60 Å", "energy_meV_per_magnetic_atom": -199}, {"order": "spins opposed in 2/3 of the Cr–Cr pairs at 2.50 Å, 2/3 at 2.61 Å, 2/3 at 4.43 Å and 1/3 at 4.60 Å", "energy_meV_per_magnetic_atom": -171}, {"order": "spins opposed in 2/3 of the Cr–Cr pairs at 2.50 Å, none at 2.61 Å, 2/3 at 4.43 Å and all at 4.60 Å", "energy_meV_per_magnetic_atom": -158}, {"order": "no moments", "energy_meV_per_magnetic_atom": 0}]}, "structure": {"cell": {"a": 5.356, "b": 8.4, "c": 8.698}, "sites": [["Zr", "8f", 0, 0.3314, 0.0639], ["Cr", "4c", 0, 0.8274, 0.25], ["Cr", "8g", 0.2473, 0.5847, 0.25], ["Ru", "4a", 0, 0, 0]], "relaxed_in": "r²SCAN", "starting_structure": "a guess, made by putting other elements into another crystal's structure, and relaxing or resizing it with learned potentials"}, "ground_state": {"method": "r²SCAN", "program": "dft", "energy_above_hull_meV_per_atom": 145}, "notes_on_the_results": {"notes": ["By their coarse meshes of k-points, the list's energies can be several meV off.", "The polarisation is averaged over about 0.1 eV, and is negative since it favours the minority spin.", "The crystal's relaxation began in space group P6_3/mmc with 12 atoms in the primitive cell, and didn't keep that symmetry.", "Spins are opposed in all of the Cr1–Cr2 pairs at 2.43 Å and in all at 2.55 Å.", "This is the lowest state found from 29 collinear starts. The list's distances and energies, per Cr, are from rougher runs with fewer k-points, on one structure from earlier in the search, far from the final one. With the two compared states relaxed and with the full k-points, this state lies 154 meV per Cr below the state without moments. The list leaves out further states, from −65 up.", "By our own fit to the orders' energies, the couplings compete. So a non-collinear order, which this search leaves out, is likely to be lower."]}}